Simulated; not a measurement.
{"formula": "PdCu3Zn", "space_group": "C2/m", "property": "Bader charges", "method": {"name": "r²SCAN, with Bader's analysis of the density", "program": "our DFT code", "known_error": "In our tests on over 100 crystals, our DFT code's and VASP's mean charges of an element differed by 0.01 e in the median, and by about 0.3 e at most, in perchlorates, where our DFT code's match a calculation with all the electrons."}, "notes": ["Sites are numbered by element in the order of the structure's list, and are given only where an element's atoms differ by 0.05 e or more.", "A Bader charge is not an oxidation state: in a salt it's usually smaller, and in an alloy it also counts how the atoms share the space.", "Our own script averages the atoms' charges, and gives any maximum of the density on a bond between two like atoms of a non-metal or metalloid to those atoms.", "Electrons between the atoms, as in an electride, count as an atom's unless the density has a maximum there."], "caution": "The crystal's structure or ground state is in some doubt; see the notes after the results.", "structure": {"cell": {"a": 7.157, "b": 4.113, "c": 8.865, "beta": 105.25}, "sites": [["Pd", "4i", 0.2495, 0, 0.2485], ["Cu", "4i", 0.0466, 0, 0.6392], ["Cu", "4i", 0.1466, 0, 0.9405], ["Cu", "4i", 0.3509, 0, 0.5522], ["Zn", "4i", 0.4498, 0, 0.8497]], "relaxed_in": "r²SCAN", "starting_structure": "a calculated one from the Alexandria database"}, "values": {"mean_charges_e": {"Pd": -0.49, "Cu": 0.05, "Zn": 0.33}, "charges_of_unlike_sites_e": {"Cu1": 0.08, "Cu2": 0.02, "Cu3": 0.07}, "mean_basin_volumes_Å3": {"Pd": 16.2, "Cu": 11.8, "Zn": 11.5}}, "ground_state": {"method": "r²SCAN", "program": "our DFT code", "energy_above_hull_meV_per_atom": 95, "magnetic_order": "none"}, "notes_on_the_results": {"notes": ["The remaining notes are on the crystal's structure and ground state.", "The crystal's structure is within 0.1 Å of space group R-3m.", "Started from a learned potential's guess instead, DFT relaxes the crystal into another form, with space group C2/m and 12.57 Å³ per atom, which is 18 meV per atom lower, and which the energy above the hull doesn't count."]}, "run_times": {"this_property": ["Our DFT code, r²SCAN single point with Bader charges (10 atoms, 720 k-points): 14 s on 16 vCPUs (AMD EPYC)."]}}